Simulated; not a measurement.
{"formula": "C18H24N6O6S2", "space_group": "P-1", "property": "band gap under pressure", "method": {"name": "r²SCAN+rVV10, from cells of slightly less and more volume with the shape and atoms relaxed, at 0 K", "program": "dft", "known_error": "In our tests of r²SCAN on nine mostly stiff crystals without moments, the gap's dE/d ln V was on average 1.0 eV from the measured one and its dE/dP 7 meV per GPa, though a soft crystal's error per GPa can be many times that."}, "notes": ["Its molecules, chains or layers are only weakly bound to one another, so the modulus, and any slope per GPa, is rough.", "The remaining notes are on the crystal's structure and ground state.", "In a crystal of molecules, the gap in r²SCAN+rVV10 was typically 35 to 45% narrower than by G₀W₀ in our tests."], "structure": {"cell": {"a": 6.075, "b": 7.158, "c": 12.88, "alpha": 75.59, "beta": 83.11, "gamma": 84.45}, "sites": [["C", "2i", 0.017, 0.2132, 0.1043], ["C", "2i", 0.0227, 0.9728, 0.6088], ["C", "2i", 0.1794, 0.9527, 0.4307], ["C", "2i", 0.2021, 0.9255, 0.5399], ["C", "2i", 0.2711, 0.4391, 0.4315], ["C", "2i", 0.3251, 0.3832, 0.6239], ["C", "2i", 0.3432, 0.5115, 0.3252], ["C", "2i", 0.397, 0.455, 0.514], ["C", "2i", 0.4537, 0.3991, 0.7016], ["H", "2i", 0.0156, 0.9283, 0.106], ["H", "2i", 0.0409, 0.9521, 0.6937], ["H", "2i", 0.0656, 0.4875, 0.1079], ["H", "2i", 0.1171, 0.3672, 0.4533], ["H", "2i", 0.1688, 0.3151, 0.6459], ["H", "2i", 0.2471, 0.4993, 0.2619], ["H", "2i", 0.2754, 0.0068, 0.1092], ["H", "2i", 0.2799, 0.6247, 0.8939], ["H", "2i", 0.2963, 0.8741, 0.8751], ["H", "2i", 0.2997, 0.3564, 0.0654], ["H", "2i", 0.3186, 0.9167, 0.3764], ["H", "2i", 0.3592, 0.8677, 0.5712], ["O", "2i", 0.126, 0.3112, 0.8504], ["O", "2i", 0.4507, 0.0852, 0.8534], ["O", "2i", 0.4729, 0.3887, 0.9039], ["N", "2i", 0.1116, 0.0404, 0.0986], ["N", "2i", 0.1427, 0.358, 0.1014], ["N", "2i", 0.2031, 0.7593, 0.8841], ["S", "2i", 0.3695, 0.2893, 0.8378]], "relaxed_in": "r²SCAN+rVV10", "starting_structure": "a measured one from the Crystallography Open Database"}, "values": {"gap_slope_with_pressure_meV_per_GPa": -103, "gap_slope_with_log_volume_eV": 1.7, "least_direct_gap_slope_with_log_volume_eV": 1.73, "hydrostatic_bulk_modulus_GPa": 16.4}, "ground_state": {"method": "r²SCAN+rVV10", "program": "dft", "energy_above_hull_meV_per_atom": 139, "band_gap_eV": 3.15, "magnetic_order": "none"}, "notes_on_the_results": {"notes": ["With 2% less and more volume (steps of 0.02 in ln V), and the shape and atoms relaxed, the pressure changes by +0.35 and −0.31 GPa, which is a bulk modulus of 16.4 GPa. Each 1% of volume changes a by 0.65%, b by 0.08% and c by 0.37%, and the angles too.", "The r²SCAN+rVV10 gap changes by −34 meV when squeezed and by +34 meV when stretched, so dE/d ln V is 1.70 eV and dE/dP is −103.4 meV per GPa.", "The least direct gap changes by −35 meV when squeezed and by +34 meV when stretched, so its dE/d ln V is 1.73 eV and its dE/dP is −105.5 meV per GPa."]}, "run_times": {"this_property": ["r²SCAN+rVV10 relaxation in a fixed cell, 11 runs (56 atoms, 90 k-points): from 24 s (4 steps) to 3.0 min (8 steps) on 16 vCPUs, summing to 18 min.", "r²SCAN+rVV10 single point with band energies, 3 runs (56 atoms, 24 k-points, bands at 62 k-points): 10 to 25 s each on 16 vCPUs, summing to 54 s.", "Together these used 5.2 vCPU-hours."]}}